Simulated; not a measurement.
{"formula": "V2PtN", "space_group": "Cmcm", "property": "Bader charges", "method": {"name": "r²SCAN, with Bader's analysis of the density", "program": "our DFT code", "known_error": "In our tests on over 100 crystals, our DFT code's and VASP's mean charges of an element differed by 0.01 e in the median, and by about 0.3 e at most, in perchlorates, where our DFT code's match a calculation with all the electrons."}, "notes": ["A Bader charge is not an oxidation state: in a salt it's usually smaller, and in an alloy it also counts how the atoms share the space.", "Our own script averages the atoms' charges, and gives any maximum of the density on a bond between two like atoms of a non-metal or metalloid to those atoms.", "Electrons between the atoms, as in an electride, count as an atom's unless the density has a maximum there.", "The values leave out spin–orbit coupling."], "caution": "The crystal's structure or ground state is in some doubt; see the notes after the results.", "values": {"mean_charges_e": {"V": 1.36, "Pt": -1.02, "N": -1.71}, "mean_basin_volumes_Å3": {"V": 8.9, "Pt": 18.9, "N": 9.5}}, "structure": {"cell": {"a": 2.777, "b": 16.115, "c": 4.12}, "sites": [["V", "4c", 0, 0.1128, 0.25], ["V", "4c", 0, 0.2879, 0.25], ["Pt", "4c", 0, 0.4491, 0.25], ["N", "4c", 0, 0.7011, 0.25]], "relaxed_in": "r²SCAN", "starting_structure": "a calculated one from the Alexandria database"}, "ground_state": {"method": "r²SCAN", "program": "our DFT code", "energy_above_hull_meV_per_atom": 74, "magnetic_order": "antiferromagnetic", "kind_of_order_is_decided_in_this_method": false}, "notes_on_the_results": {"notes": ["The remaining notes are on the crystal's structure and ground state.", "The magnetic order is undecided, since the lowest states are too close to rank with confidence. DFT often gives a metal weak moments that the real one lacks, so this one's may not be real."]}, "run_times": {"this_property": ["Our DFT code, r²SCAN single point with Bader charges (16 atoms, 480 k-points, spin-polarised): 74 s on 16 vCPUs (AMD EPYC)."]}}